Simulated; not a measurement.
{"formula": "La2W2O9", "space_group": "P-1", "property": "point defect", "of": {"defect": "V on W's site", "site": ["W", "2i", 0.3435, 0.3543, 0.7971]}, "method": {"name": "r²SCAN supercell at one k-point, searched from several starting structures in PBEsol, relaxed in VASP, given its energies by single points in our DFT code, corrected for its size, and set against HSE06's band edges", "program": "VASP 6.6.1 for the supercells' structures, with our DFT code for their energies, our DFT code for the band edges and the permittivity, and pydefect 0.10.1 for the correction", "known_error": "Twenty-nine levels of Ti to Cu, nearly all in tetrahedral semiconductors, were 0.2 eV from measured ones on average, but both in gaps of over 3.5 eV were 0.8 too high; formation energies were 0.5 eV off for Schottky and Frenkel pairs, nearly all in halides, and a like calculation of neutral oxygen vacancies was 0.8 eV off. All those tests but the oxygen vacancies' had VASP's energies for the supercells, and not our DFT code's. The cells weren't relaxed again in our DFT code, which would usually change the energies only slightly. A capture's relaxation and emission peak are more sensitive to that."}, "notes": ["Where V has a partly filled d or f shell, its levels are less sure, since r²SCAN misplaces such a shell.", "This V has no valence electron left to give once the defect's charge is −1, so at +1 the further holes are on the host's atoms, some of which may have formed a new bond. Only the nearest neighbours are listed, so longer bonds may be left out. In such a compound of W, HSE06's gap may be too wide as well as too narrow, and the levels' depths err with it. The edges' error also passes into the formation energies of charged states, and of those with a shallow or localised carrier.", "The remaining notes are on the crystal's structure and ground state.", "In a wide-gap oxide of Ti, V, Nb, Ta, Mo or W, the gap in r²SCAN is typically 0 to 15% below the measured edge of absorption, by our tests."], "caution": "Some of these results are doubtful; see the notes after them.", "values": {"host_band_gap_eV": 4.49, "stable_charges": [1, -1, -2], "transition_levels": [{"charges": "+1/-1", "above_valence_band_eV": 1.56, "below_conduction_band_eV": 2.92}, {"charges": "-1/-2", "above_valence_band_eV": 3.66, "below_conduction_band_eV": 0.82}], "formation_energy_with_fermi_level_at_valence_band_top_eV": {"+1": 0.18, "0": 1.88, "-1": 3.3, "-2": 6.97}, "formation_energy_with_fermi_level_in_mid_gap_eV": 1.06, "growth_for_these_energies": {"favours_the_defect": "most", "chemical_potentials_from_elements_at_0_K_eV": {"V": -7.21, "W": -6.65}, "in_equilibrium_with": ["O₂ gas at 1000 K and 1 bar", "solid LaVO₄ from the Materials Project"]}, "unpaired_electrons": {"+1": 0, "-1": 0, "-2": 1}, "capture_of_a_carrier": {"charge_before": 0, "captures": "electron", "zero_phonon_line_eV": 3.06, "relaxation_energy_eV": 1.37, "mean_phonon_energy_meV": 57, "huang_rhys_factor": 23.9, "classical_barrier_to_nonradiative_capture_eV": 0.53, "emission_peak_if_radiative_eV": 1.7, "emission_width_at_300_K_eV": 0.73}}, "structure": {"cell": {"a": 7.048, "b": 7.292, "c": 7.304, "alpha": 70.42, "beta": 83.41, "gamma": 84.98}, "sites": [["La", "2i", 0.124, 0.4123, 0.2708], ["La", "2i", 0.3427, 0.8486, 0.742], ["W", "2i", 0.2219, 0.9385, 0.2711], ["W", "2i", 0.3435, 0.3543, 0.7971], ["O", "2i", 0.0091, 0.0955, 0.2288], ["O", "2i", 0.1581, 0.7459, 0.4909], ["O", "2i", 0.1545, 0.354, 0.65], ["O", "2i", 0.1818, 0.5282, 0.9038], ["O", "2i", 0.2275, 0.8181, 0.0887], ["O", "2i", 0.3127, 0.0899, 0.4166], ["O", "2i", 0.3564, 0.1973, 0.0544], ["O", "2i", 0.4786, 0.4649, 0.292], ["O", "2i", 0.4873, 0.1542, 0.7233]], "relaxed_in": "r²SCAN", "starting_structure": "a measured one from the Crystallography Open Database"}, "ground_state": {"method": "r²SCAN", "program": "our DFT code", "energy_above_hull_meV_per_atom": 0, "magnetic_order": "none"}, "notes_on_the_results": {"notes": ["Charges from +1 to −2 were calculated, in a supercell of 78 atoms whose images lie 9.7 Å apart. There, at one mean-value k-point, away from Γ, VASP relaxed 14 defect structures with PBEsol, and then, with r²SCAN, the best at each charge that the defect held. A relaxation stops, often at its first step in the second functional, once it is predicted to gain under 4 meV more in the first or 8 meV in the second, and that gain is counted. One that runs out of steps may have up to 50 meV left. The size correction (after Kumagai and Oba) uses a static permittivity of 15 to 39 by axis. Of two sites it is on the one that is lowest at a charge of −1, by 0.25 eV in PBEsol. Its other charges were started only there, and on another site its levels may differ.", "Aligned by the mean electrostatic potential, HSE06's valence-band top lies 0.69 eV below r²SCAN's, and its conduction-band bottom 0.41 eV above r²SCAN's, whose gap is 3.39 eV with the supercell's settings. These values leave out spin–orbit coupling, which narrows the ground state's gap by 0.02 eV. Unless it is said below, a deep level stays put while those edges move, so its depth changes by that edge's shift.", "The formation energies and levels are from single points in our DFT code with r²SCAN, at the same k-point, on the structures that VASP relaxed: the perfect cell's and the defect's at charges of +1, 0, −1 and −2. The elements' energies are our DFT code's too, as the chemical potentials are. The structures, the spins, the orbitals that decide which states count and the relaxation that follows a capture are VASP's. So are r²SCAN's own gap and band edges above, and the energy by which the perfect crystal traps a carrier, which therefore compares only roughly with the energies here.", "The level (+1/−1) takes more than one electron at once (negative U), and there the charge 0 lies 0.14 eV higher.", "At a charge of −1, it has 5 O at 1.73 to 1.93 Å, where W had 5 O at 1.81 to 1.93 Å. At a charge of −2, with one unpaired electron and 84% of the atoms' spin on one V, it has 5 O at 1.77 to 1.99 Å, where W had 5 O at 1.81 to 1.93 Å. At a charge of +1, it has 5 O at 1.70 to 1.97 Å, where W had 5 O at 1.81 to 1.93 Å, and lies 0.3 Å off the site.", "At a charge of 0 the defect can capture an electron from the conduction-band bottom, which frees 3.06 eV. The atoms then move, by 3.5 amu^½ Å in mass-weighted distance, and give 1.37 eV to phonons, so the emission peaks at 1.70 eV. Of that relaxation, 0.34 eV is the correction for the cell's size, mostly for the ions' polarisation beyond it. The motion and its forces are only those within the cell. By the forces that set off that motion, the phonons' mean energy is 57 meV, and so the Huang–Rhys factor is 24. That makes the band 0.66 eV wide at half its height in the cold, and 0.73 eV at 300 K. The two states' parabolas cross 0.53 eV up, which is the classical barrier to capture without light. Any error in HSE06's gap passes into these energies. This capture is at the level (0/−1), 1.42 eV above the valence-band top and 3.06 eV below the conduction-band bottom. That isn't among the levels above, since the state at a charge of 0 misses being stable by 0.14 eV where it comes nearest. In that state, with one unpaired electron and 76% of the atoms' spin on two O, it has 5 O at 1.71 to 1.96 Å, where W had 5 O at 1.81 to 1.93 Å. Stiff modes rule the phonons' mean energy, so the Huang–Rhys factor is a lower bound. This isn't the light of a transition within V's own d or f shells, which wasn't calculated. The electron is taken from its band's edge, though by this method it first traps itself in this crystal, by 0.61 eV, which would lower the zero-phonon line by as much. In our tests in GaN, this method's emission peaks were 0.15 to 0.9 eV too low.", "O₂ is taken as no richer than at 1000 K and 1 bar, and all else is at 0 K. With the Fermi level less than 1.18 eV below the conduction-band bottom its energy is below zero, so it would form until it had pushed the Fermi level back.", "Another form of this crystal is 4 meV per atom lower, so this one may be unstable to a distortion that this supercell can't hold."]}, "run_times": {"this_property": ["Our DFT code, r²SCAN single point, 6 runs: from 26 s (26 atoms, 36 k-points) to 1.9 min (78 atoms, 1 k-point, spin-polarised) on 4 vCPUs (Intel Xeon), summing to 5.6 min.", "Our DFT code, HSE06 single point with band energies (26 atoms, 3×3×3 k-mesh, bands at 1 k-point): 2.2 min on 16 vCPUs (AMD EPYC).", "Our DFT code, r²SCAN single point with band energies (26 atoms, 60 k-points, bands at 4 k-points): 65 s on 4 vCPUs (Intel Xeon Platinum 8259CL).", "Our DFT code, r²SCAN DFPT Γ-point phonons, permittivity and Born charges with their ground state (26 atoms, 36 k-points, further k-points of its own for the field's response): 6 s on one H100 GPU.", "pydefect, finite-size charge corrections, 15 runs: 2 to 4 s each on 4 vCPUs (AMD EPYC), summing to 37 s.", "Its runs, timed or not, include those on the perfect crystal, and any on an element, but not those behind its hull of competing phases."]}}